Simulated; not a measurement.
{"formula": "Cs2AgSbCl6", "space_group": "Fm-3m", "property": "an insulator's quasiparticle gap, as photoemission measures it", "method": {"name": "G₀W₀, starting from the crystal as relaxed in r²SCAN+rVV10", "program": "dft", "settings": {"start": "PBE"}, "as_run": ["G₀W₀ from PBE, by the DFT code, on the structure that r²SCAN+rVV10 relaxed in the DFT code, with the screening's full dependence on frequency and without spin–orbit coupling or phonons."], "by_quantity": ["band gap, least direct gap: G₀W₀ from PBE"], "in_general": "One step of many-body perturbation theory corrects a starting functional's band edges for screened exchange and correlation. Excitons, phonons and spin–orbit coupling, which usually lower absorption edges, are left out. Started from r²SCAN it averaged 0.1 eV above 24 simple solids' measured gaps, and started from HSE06 0.3, scattering by 0.2. Those tests extrapolated the basis, where this calculation takes the DFT code's correction for it, and their errors needn't hold where compact d or f levels form a band edge. The DFT code calculates the quasiparticle levels. Our own scripts extrapolate them in k-points, apply the DFT code's correction for the incomplete basis, interpolate the corrections onto the crystal's denser bands, and for heavy atoms may estimate spin–orbit coupling from its effect in r²SCAN.", "caveats": ["One step of GW depends on its start. From PBE it usually leaves gaps too narrow, most with shallow filled d levels, or where it more than doubles PBE's gap."]}, "notes": ["G₀W₀ from PBE, by the DFT code, on the structure that r²SCAN+rVV10 relaxed in the DFT code, with the screening's full dependence on frequency and without spin–orbit coupling or phonons."], "caution": "Some of these results are doubtful; see the notes after them.", "structure": {"cell": {"a": 10.616}, "sites": [["Cs", "8c", 0.25, 0.25, 0.25], ["Ag", "4a", 0, 0, 0], ["Sb", "4b", 0.5, 0.5, 0.5], ["Cl", "24e", 0.2512, 0, 0]], "relaxed_in": "r²SCAN+rVV10", "starting_structure": "a measured one from the Crystallography Open Database"}, "values": {"band_gap_by_G₀W₀_from_PBE_in_eV": 2.74, "least_direct_gap_by_G₀W₀_from_PBE_in_eV": 3.76, "excess_of_the_least_direct_gap_over_the_band_gap_by_G₀W₀_from_PBE_in_eV": 1.03}, "notes_on_the_results": {"notes": ["Band gap by G₀W₀: 2.74 eV, indirect, from X to L. The least direct gap is 3.76 eV, at a point near k = (0.78, 0.44, 0.22). Here k is in the reciprocal axes of the conventional cell.", "In PBE, G₀W₀'s two edge states lie 1.25 eV apart. The quasiparticles' weights Z are 0.75 at the top and 0.78 at the bottom.", "Convergence: 16 k-points, with the screening and the empty bands cut off at 100 eV, give an unconverged 2.27 eV between the final edge states. Extrapolating the mesh, from 8 and 16 points, changes that by +0.02 eV. The DFT code's own correction for the incomplete basis, taken from two further runs on that finer mesh, one without it and one with it and with the program's own choice of bands and screening cutoff, changes those states' separation by +0.45 eV. An edge lies between the mesh's points, where the correction is interpolated. The numerical error is about ±0.25 eV, mostly from the basis. That error's share from the basis isn't measured for this crystal, but is taken as 40% of the correction, and at least 0.25 eV.", "The compact d levels of Ag converge very slowly with the basis in GW, so where they form a band edge, the gap rests on the DFT code's correction for that basis, and may be off by a few tenths of an eV. Spin–orbit coupling narrows r²SCAN's gap by 0.04 eV."], "on_the_method": {"caveats": ["The compact d levels of Ag converge very slowly with the basis in GW, so where they form a band edge, the gap rests on the DFT code's correction for that basis, and may be off by a few tenths of an eV.", "An edge lies between the mesh's points, where the correction is interpolated. The numerical error is about ±0.25 eV, mostly from the basis. That error's share from the basis isn't measured for this crystal, but is taken as 40% of the correction, and at least 0.25 eV."], "uncertainty_of_the_calculation": {"band gap": "0.25 eV"}}}, "run_times": {"this_calculation": ["G₀W₀@PBE quasiparticle energies with their ground state, 2 runs (10 atoms, 726 bands, 100 eV screening cutoff): 99 s (2×2×2 k-mesh) and 2.2 min (16 k-points) on 4 vCPUs (Intel Xeon).", "G₀W₀@PBE quasiparticle energies without the basis correction, with their ground state (10 atoms, 16 k-points, 726 bands, 100 eV screening cutoff): 21 s on 4 vCPUs (Intel Xeon).", "G₀W₀@PBE quasiparticle energies with the basis correction, with their ground state (10 atoms, 16 k-points, 405 bands, 101 eV screening cutoff): 25 s on 4 vCPUs (Intel Xeon).", "r²SCAN+rVV10 single point with band energies (10 atoms, 3×3×3 k-mesh, bands at 1 k-point): 6 s on 4 vCPUs (Intel Xeon).", "r²SCAN single point, 2 runs (10 atoms): 5 s (3×3×3 k-mesh) and 6 s (5×5×5 k-mesh) on 4 vCPUs (AMD EPYC).", "r²SCAN single point with band energies, 3 runs (10 atoms, 3×3×3 k-mesh): from 6 s (bands at 1 k-point) to 8 s (bands at 14 k-points) on 4 vCPUs, summing to 22 s.", "r²SCAN+SOC single point with band energies (10 atoms, 3×3×3 k-mesh, with a search for the band edges over many further k-points): 11 s on 16 vCPUs (Intel Xeon).", "Together these used 24 vCPU-minutes."]}}